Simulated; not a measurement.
{"formula": "Ti4NbB6", "space_group": "Cmmm", "property": "optical response and colour of a metal", "method": {"name": "r²SCAN", "program": "dft", "known_error": "In our tests on 21 metals, its reflectance near 633 nm missed the measured one by 4 percentage points in the median, but by 19 to 28 in copper, TiN and AuAl₂, and in an earlier test by 38 in VN."}, "notes": ["The spectrum is that of independent particles, without local fields or spin–orbit coupling. The free electrons' damping isn't calculated, but taken as 0.1 eV. The transitions between bands are smeared by 0.1 eV, and their lifetimes, which would smooth peaks and dips, are left out.", "A reflectance is a flat surface's at normal incidence, and the colour is that of its mirror reflection in daylight. They and ε are means over polarisations. The film is free-standing and has that mean ε, and the sunlight is AM1.5G. The sphere is far smaller than the wavelength, and a value for a range is a mean over photon energy.", "The lowest plasmon is taken as the first energy at which ε₁ rises through zero with an ε₂ under 2, or under 5 if that zero is sharp. The strongest peak of energy loss can lie far higher. Over 8 eV ε₁ often grazes zero, so the plasmon can be many eV wide, and another zero could have counted. Its energy hasn't been tested against measurement."], "structure": {"cell": {"a": 3.054, "b": 22.302, "c": 3.285}, "sites": [["Ti", "4i", 0, 0.3846, 0], ["Ti", "4j", 0, 0.195, 0.5], ["Nb", "2a", 0, 0, 0], ["B", "4i", 0, 0.2719, 0], ["B", "4j", 0, 0.0834, 0.5], ["B", "4j", 0, 0.4589, 0.5]], "relaxed_in": "r²SCAN", "starting_structure": "a calculated one from the Open Quantum Materials Database"}, "values": {"unscreened_plasma_energy_of_free_electrons_eV": 3.74, "least_unscreened_plasma_energy_over_polarisations_eV": 2.66, "polarisation_of_plasmon_and_onset": "along a", "lowest_plasmon_eV": 21.62, "interband_onset_eV": null, "reflectance_percent": {"450 nm": 47, "550 nm": 50, "633 nm": 52, "650 nm": 52}, "permittivity_at_633_nm": {"ε1": 3.9, "ε2": 20}, "interband_ε2": {"0.5 eV": 43, "0.75 eV": 31, "1 eV": 27, "1.25 eV": 25, "1.5 eV": 25, "2 eV": 20, "3 eV": 16, "5 eV": 8.9}, "colour_CIELAB": {"L*": 76, "a*": 1, "b*": 3, "C*": 3}, "sunlight_absorbed_by_an_opaque_piece_percent": 46, "daylight_through_a_10_nm_film_percent": 24, "width_of_hyperbolic_range_eV": 0.0, "absorption_of_a_small_sphere_in_water_um2_per_um3": {"400 to 700 nm": 13, "700 to 1350 nm": 5.0}, "mean_interband_ε2_from_800_to_2500_nm": 29}, "ground_state": {"method": "r²SCAN", "program": "dft", "energy_above_hull_meV_per_atom": 32, "magnetic_order": "none"}, "notes_on_the_results": {"notes": ["The free electrons' plasma energy is 3.74 eV (5.0 along a, 2.7 along b and 3.1 along c). The plasmon is given for light polarised along a, where the crystal conducts best. That polarisation's ε₁ first rises through zero at 1.01 eV, but with an ε₂ of 22 that is too damped to count as a plasmon. The lowest zero that is sharp, or has little loss, is the plasmon at 21.62 eV.", "For light polarised along a, the ε₂ of the transitions between bands is already over 1 at 0.3 eV, the lowest energy that is looked at, so no onset is given. A clear window, in which it stays under 1 just above the plasmon, is looked for only where the plasmon lies under 5 eV.", "At 633 nm, depending on the polarisation, it reflects 52% along a, 53% along b and 50% along c, a contrast of 3 points.", "The absorption of a small sphere of it in water has no strong, clear peak between 0.5 and 5 eV, but rises to 51 μm² per μm³ by 5 eV. The sphere's plasmon needs ε₁ near −3.5 and a small ε₂.", "From 5.58 eV to 6.89 eV, ε₁ is negative for one polarisation and positive for another, and that is the widest of several such stretches. But to count as hyperbolic it has to be larger in size than ε₂ in both, and no such range is 0.05 eV wide. Within that stretch it comes nearest at 6.00 eV, where ε is 0.06 + 7.2i along a, −0.91 + 9.9i along b and 0.89 + 9.5i along c."]}, "run_times": {"this_property": ["r²SCAN single point with independent-particle optics (11 atoms, 630 k-points, 315-point k-mesh for the optics, 105 bands, k·p interpolation between the k-points): 89 s on 4 vCPUs (AMD EPYC)."]}}